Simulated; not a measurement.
{"series": "The step along [1-10] between (110) terraces, on the (5 5 -1) faces of fcc crystals", "what_changes": "the crystal", "about": "These values are gathered from the members' own records, and the series may have further members that aren't given here. A pair of members is compared in the methods that have both. The methods disagree on it if two put it in opposite orders, each by more than any stated margin, and it's otherwise too close to tell if one is within that margin. Signs are counted likewise. A percentage is null where the mean size is within the margin. Agreement between methods doesn't show that they're right.", "quantities": [{"quantity": "the step's energy, in meV/Å", "methods_and_checks": [{"for": ["Cu", "Rh"], "about": "Single points in VASP on PBEsol's structures, each stretched to the method's own bulk lattice, at 0 K and with no reconstruction. The slabs are about 18 Å thick, with 0.3 eV of smearing. The method missed our check against 13 measured step energies: r²SCAN+rVV10 was within 20% on Cu, Ag, Pt and Pb, but far off on TiN(111) and Nb(110). Its dipoles were 28% and 76% under two measured ones."}, {"for": ["Ir"], "about": "Single points in VASP on PBEsol's structures, each stretched to the method's own bulk lattice, at 0 K and with no reconstruction. The slabs are about 24 Å thick, with 0.3 eV of smearing. The method missed our check against 13 measured step energies: r²SCAN+rVV10 was within 20% on Cu, Ag, Pt and Pb, but far off on TiN(111) and Nb(110). Its dipoles were 28% and 76% under two measured ones."}], "members": [{"member": "Cu", "note": "The thinner slab moves PBEsol's dipole of -0.016 debye by 0.012, so the dipoles are only rough.", "r²SCAN+rVV10": 7.2, "PBEsol": 3.1, "RPBE": 0.1, "LDA": 3.7}, {"member": "Ir", "note": "A numerical check moves PBEsol's -92 meV by 17 meV, so the values may be off by about as much. The energy is negative in r²SCAN+rVV10, PBEsol, RPBE and LDA, by which the unreconstructed terrace may be unstable against forming steps.", "r²SCAN+rVV10": -31.8, "PBEsol": -34.1, "RPBE": -36.1, "LDA": -33.7}, {"member": "Rh", "note": "A numerical check moves PBEsol's -2 meV by 22 meV, so the values may be off by about as much. In r²SCAN+rVV10, spin lowers the thinner slab by 14 meV for each period of step, so that method's values, which are without spin, aren't of its lowest state. The other methods weren't tried with spin. The thinner slab moves PBEsol's dipole of -0.057 debye by 0.034, so the dipoles are only rough.", "r²SCAN+rVV10": 3.6, "PBEsol": -0.7, "RPBE": -2.5, "LDA": -0.6}], "agreement": {"margin": 3.0, "all methods": {"on_each_member's_sign": {"agree": 1, "disagree": 0, "too_close_to_tell": 2}, "on_each_pair's_order": {"agree": 2, "disagree": 0, "too_close_to_tell": 1}}, "PBEsol against r²SCAN+rVV10": {"on_each_member's_sign": {"agree": 2, "disagree": 0, "too_close_to_tell": 1}, "on_each_pair's_order": {"agree": 3, "disagree": 0}, "mean_difference": -3.57, "mean_absolute_difference_as_percent_of_the_mean_size": 25.1, "mean_absolute_difference_in_changes_between_members_as_percent_of_their_mean_size": 5.1}, "RPBE against r²SCAN+rVV10": {"on_each_member's_sign": {"agree": 1, "disagree": 0, "too_close_to_tell": 2}, "on_each_pair's_order": {"agree": 2, "disagree": 0, "too_close_to_tell": 1}, "mean_difference": -5.83, "mean_absolute_difference_as_percent_of_the_mean_size": 41.1, "mean_absolute_difference_in_changes_between_members_as_percent_of_their_mean_size": 7.2}, "LDA against r²SCAN+rVV10": {"on_each_member's_sign": {"agree": 2, "disagree": 0, "too_close_to_tell": 1}, "on_each_pair's_order": {"agree": 3, "disagree": 0}, "mean_difference": -3.2, "mean_absolute_difference_as_percent_of_the_mean_size": 22.5, "mean_absolute_difference_in_changes_between_members_as_percent_of_their_mean_size": 5.9}}}, {"quantity": "the step's dipole, in debye for each period", "methods_and_checks": [{"for": ["Cu", "Rh"], "about": "Single points in VASP on PBEsol's structures, each stretched to the method's own bulk lattice, at 0 K and with no reconstruction. The slabs are about 18 Å thick, with 0.3 eV of smearing. The method missed our check against 13 measured step energies: r²SCAN+rVV10 was within 20% on Cu, Ag, Pt and Pb, but far off on TiN(111) and Nb(110). Its dipoles were 28% and 76% under two measured ones."}, {"for": ["Ir"], "about": "Single points in VASP on PBEsol's structures, each stretched to the method's own bulk lattice, at 0 K and with no reconstruction. The slabs are about 24 Å thick, with 0.3 eV of smearing. The method missed our check against 13 measured step energies: r²SCAN+rVV10 was within 20% on Cu, Ag, Pt and Pb, but far off on TiN(111) and Nb(110). Its dipoles were 28% and 76% under two measured ones."}], "members": [{"member": "Cu", "note": "The thinner slab moves PBEsol's dipole of -0.016 debye by 0.012, so the dipoles are only rough.", "r²SCAN+rVV10": -0.017, "PBEsol": -0.016, "RPBE": -0.015, "LDA": -0.014}, {"member": "Ir", "note": "A numerical check moves PBEsol's -92 meV by 17 meV, so the values may be off by about as much. The energy is negative in r²SCAN+rVV10, PBEsol, RPBE and LDA, by which the unreconstructed terrace may be unstable against forming steps."}, {"member": "Rh", "note": "A numerical check moves PBEsol's -2 meV by 22 meV, so the values may be off by about as much. In r²SCAN+rVV10, spin lowers the thinner slab by 14 meV for each period of step, so that method's values, which are without spin, aren't of its lowest state. The other methods weren't tried with spin. The thinner slab moves PBEsol's dipole of -0.057 debye by 0.034, so the dipoles are only rough.", "PBEsol": -0.057, "LDA": -0.053}]}]}